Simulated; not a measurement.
{"formula": "MgZn3O4", "space_group": "Cm", "property": "point defect", "of": {"defect": "Zn vacancy", "site": ["Zn", "2a", 0.4985, 0, 0.495]}, "method": {"name": "HSE06 supercell at one k-point, with the atoms held where r²SCAN left them after a search in PBEsol, and corrected for its size", "program": "VASP 6.6.1, with our DFT code for the band gap and the permittivities, and pydefect 0.10.1 for the correction", "known_error": "This sort of defect wasn't checked systematically, but donors' levels deeper than 0.1 eV were 0.3 eV from measured ones on average, and anion vacancies' 0.5 eV; it binds localised holes less deeply than our study in r²SCAN, by up to 2 eV in the widest gaps."}, "notes": ["The remaining notes are on the crystal's structure and ground state.", "The gap of an oxide of Zn, Cd, In or tetravalent Sn in r²SCAN is often half the real one."], "caution": "Some of these results are doubtful; see the notes after them.", "structure": {"cell": {"a": 11.784, "b": 3.25, "c": 5.609, "beta": 118.43}, "sites": [["Mg", "2a", 0, 0, 0], ["Zn", "2a", 0.2474, 0, 0.9094], ["Zn", "2a", 0.4985, 0, 0.495], ["Zn", "2a", 0.7481, 0, 0.4147], ["O", "2a", 0.0565, 0, 0.7219], ["O", "2a", 0.3064, 0, 0.3042], ["O", "2a", 0.5571, 0, 0.2204], ["O", "2a", 0.8096, 0, 0.8084]], "relaxed_in": "r²SCAN", "starting_structure": "a calculated one from the Materials Project"}, "values": {"stable_charges": null, "transition_levels": null}, "ground_state": {"method": "r²SCAN", "program": "our DFT code", "energy_above_hull_meV_per_atom": 25, "magnetic_order": "none"}, "notes_on_the_results": {"notes": ["Charges from +4 to −2 were calculated, in a supercell of 72 atoms whose images lie 9.8 Å apart. There, at one mean-value k-point, away from Γ, VASP relaxed 42 defect structures with PBEsol, and then, with r²SCAN, the best at each charge that the defect held. A relaxation stops, often at its first step in the second functional, once it is predicted to gain under 4 meV more in the first or 8 meV in the second, and that gain is counted. One that runs out of steps may have up to 50 meV left. The size correction (after Kumagai and Oba) uses a static permittivity of 7.6 to 8.6 by axis. Of three sites it is on the one that is lowest at a charge of −2, by 0.03 and 0.05 eV in PBEsol. Its other charges were started only there, and on another site its levels may differ.", "VASP then ran HSE06 on seven of the defect's structures and on the perfect cell, with the atoms held. Those are the states that were stable in r²SCAN or might become so, and the hybrid hasn't tested any other charge. The valence-band top is the perfect cell's highest level, moved by r²SCAN's step from its k-point to the true top, and the gap of 3.1 eV is HSE06's by our DFT code.", "Its levels in HSE06 aren't settled, since not every run finished soundly.", "Counting from the valence-band top, the study from r²SCAN's energies, in the same gap, has (+2/−1) unsettled at 0.47 eV; (−1/−2) at 1.82 eV. That study's energy at a charge of −1 isn't plain r²SCAN's, whose self-interaction tends to spread a carrier. The trapped hole's energy is taken from its orbital, as calculated in the same structure without that carrier.", "These further numbers aren't settled. By HSE06's own states, at +3, +2, +1, −1 and −2, (+2/−1) lies 0.53 eV above the valence-band top, and (−1/−2) lies 1.41 eV above the valence-band top."]}, "run_times": {"this_property": ["Our DFT code, r²SCAN single point (8 atoms, 96 k-points): 5 s on 4 vCPUs (AMD EPYC 9R45).", "Our DFT code, HSE06 single point with band energies (8 atoms, 108 k-points, bands at 1 k-point): 26 s on 16 vCPUs (AMD EPYC).", "Our DFT code, r²SCAN single point with band energies (8 atoms, 225 k-points, bands at 4 k-points): 7 s on 4 vCPUs (Intel Xeon 6975P-C).", "Our DFT code, r²SCAN DFPT Γ-point phonons, permittivity and Born charges with their ground state (8 atoms, 160 k-points, further k-points of its own for the field's response): 1.8 min on 4 vCPUs (AMD EPYC 9R45).", "pydefect, finite-size charge corrections, 51 runs: 1 to 5 s each on 4 vCPUs, summing to 2.3 min.", "Its runs, timed or not, include those on the perfect crystal, and the semilocal search for the defect's structures."]}}